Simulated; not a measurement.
{"formula": "Bi2MnTiO6", "space_group": "R3", "property": "band gap", "method": {"name": "HSE06, without phonons or spin–orbit coupling, but for the values that name the coupling", "program": "dft", "known_error": "In our tests on 44 magnetic insulators of 3d metals, HSE06 missed the measured gap, mostly an edge of absorption, by 0.7 eV on average, and was usually too wide."}, "notes": ["Whether the gap is direct is judged in the zone of the magnetic cell, which is twice as large as the crystal's primitive cell and folds its bands.", "Excitations within a partly filled d shell can absorb light far below this gap.", "That is with the moments along c, and is only an estimate, since a magnet's band edges may be other states in the two methods.", "The remaining notes are on the crystal's structure and ground state.", "r²SCAN+U can choose the wrong magnetic order, or give one to a crystal that really has none."], "structure": {"cell": {"a": 5.677, "c": 14.164}, "sites": [["Bi", "3a", 0, 0, 0], ["Bi", "3a", 0, 0, 0.496], ["Mn", "3a", 0, 0, 0.7207], ["Ti", "3a", 0, 0, 0.2161], ["O", "9b", -0.0018, 0.5672, 0.9429], ["O", "9b", 0.0985, 0.3733, 0.7811]], "relaxed_in": "r²SCAN+U (U = 1.7 eV on Mn and 1.4 eV on Ti)", "starting_structure": "a calculated one from the Alexandria database"}, "values": {"band_gap_eV": 3.19, "gap_type": "indirect", "least_direct_gap_eV": 3.35, "band_gap_with_spin_orbit_eV": 2.79, "sizes_of_the_largest_moments_within_atomic_spheres_μB": {"Mn": 4.15}}, "ground_state": {"method": "r²SCAN+U", "program": "dft", "energy_above_hull_meV_per_atom": 22, "band_gap_eV": 2.39, "band_gap_with_spin_orbit_eV": 1.99, "magnetic_order": "antiferromagnetic"}, "notes_on_the_results": {"notes": ["The gap with spin–orbit coupling is HSE06's, less the 0.40 eV that the coupling takes from the gap in r²SCAN+U on this structure."]}, "run_times": {"this_property": ["HSE06 single point with band energies (20 atoms, 32 k-points, bands at 2 k-points, spin-polarised): 72 s on 16 vCPUs (AMD EPYC)."]}}